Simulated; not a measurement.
{"formula": "Sr2Ag3ZnGe4", "space_group": "P-4m2", "property": "plasma frequency and Fermi velocity", "method": {"name": "r²SCAN", "program": "The DFT code and BoltzTraP2 26.3.1", "known_error": "In our tests on 28 metals, its plasma frequencies missed the measured ones by 13% in the median and were mostly too high, most of all in the magnets Fe and FeSn, at 1.7 and 2.6 times the measured."}, "notes": ["BoltzTraP2 interpolated the bands from 594 irreducible k-points. The sums over the Fermi surface are at 300 K, without spin–orbit coupling. The plasma frequency is Drude's, unscreened. All electrons are taken to have one mean free path λ, which isn't calculated. Correlations that make electrons heavier are left out."], "values": {"plasma_frequency_eV": 4.73, "rms_fermi_velocity_1e5_m_per_s": 7.41, "resistivity_times_mean_free_path_1e-16_ohm_m2": 16.8, "lowest_plasma_frequency_eV": 3.35, "highest_plasma_frequency_eV": 5.28, "resistivity_times_mean_free_path_along_best_axis_1e-16_ohm_m2": 13.5, "resistivity_times_mean_free_path_along_worst_axis_1e-16_ohm_m2": 33.4}, "structure": {"cell": {"a": 4.386, "c": 11.121}, "sites": [["Sr", "2g", 0, 0.5, 0.2458], ["Ag", "1a", 0, 0, 0], ["Ag", "2g", 0, 0.5, 0.637], ["Zn", "1b", 0.5, 0.5, 0], ["Ge", "1c", 0.5, 0.5, 0.5], ["Ge", "1d", 0, 0, 0.5], ["Ge", "2g", 0, 0.5, 0.8689]], "relaxed_in": "r²SCAN", "starting_structure": "a calculated one from the Alexandria database"}, "ground_state": {"method": "r²SCAN", "program": "dft", "energy_above_hull_meV_per_atom": 72, "magnetic_order": "none"}, "notes_on_the_results": {"notes": ["The plasma frequency is 5.28 eV in the ab plane and 3.35 along c, with a root mean square of 4.73. On their own k-mesh, these sums have 0.33 states per eV and atom at the Fermi level.", "The resistivity times λ is 13.5 × 10⁻¹⁶ Ω m² in the ab plane and 33.4 along c, with a harmonic mean of 16.8."]}, "run_times": {"this_property": ["r²SCAN single point with band energies (10 atoms, 200 k-points, bands at 50 k-points): 39 s on 4 vCPUs (AMD EPYC).", "r²SCAN single point with band energies, 6 runs (10 atoms, 200 k-points): from 17 s (bands at 105 k-points) to 42 s (bands at 594 k-points) on 16 vCPUs (AMD EPYC), summing to 2.9 min.", "BoltzTraP2, band interpolation and Boltzmann transport, 4 runs (10 atoms, 5 bands): from 5 s (252 irreducible k-points) to 9 s (594 irreducible k-points) on 4 vCPUs (AMD EPYC), summing to 26 s.", "Together these used 51 vCPU-minutes."]}}